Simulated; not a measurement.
{"formula": "KCe(CO3)2", "space_group": "C2/c", "property": "relaxed structure and formation energy", "method": {"name": "r²SCAN+U (U = 1 eV on Ce)", "program": "dft", "known_error": "On oxides and halides of Ce and uranium in our tests, it missed measured formation enthalpies by 0.04 eV per atom on average."}, "notes": ["The hull is built from a list of measured and predicted phases of these elements, in the same method. Most of those were relaxed by a learned potential and then loosely by DFT, which in a few left the potential's cell as it was.", "The energies of the metals with a U, and of O₂, F₂ and Cl₂, each have a shift that is fitted to measured formation enthalpies.", "A label such as O1 counts that element's sites, in the structure's order.", "The formation energy is relative to bcc K, Ce's fitted energy, graphite and O₂'s fitted energy.", "Our list of phases has no other structure of this formula, so none was compared.", "The electrons with a U may settle in several states, and this is the lowest that a search found in this cell. The moment on Ce is the spin alone, without the orbital moment, which opposes the spin and is usually larger.", "In our tests on UO₂, CeO₂ and CeF₃, the gap in r²SCAN+U was about 1 to 3 eV too narrow (against the measured gaps in Chen and Kaltsoyannis, J. Phys. Chem. C 126, 11426, 2022; Lukens et al., Chemical Science, 2023; and Itoh et al., Journal of Luminescence, 2009).", "r²SCAN+U can choose the wrong magnetic order, or give one to a crystal that really has none."], "caution": "Some of these results are doubtful; see the notes after them.", "structure": {"cell": {"a": 8.666, "b": 9.926, "c": 7.073, "beta": 111.35}, "sites": [["K", "4e", 0, 0.1309, 0.25], ["Ce", "4e", 0, 0.6044, 0.25], ["C", "8f", 0.2369, 0.3827, 0.2695], ["O", "8f", 0.0946, 0.3855, 0.1187], ["O", "8f", 0.1717, 0.2215, 0.6994], ["O", "8f", 0.2234, 0.0145, 0.6138]], "relaxed_in": "r²SCAN+U (U = 1 eV on Ce)", "before_relaxation": {"source": "a calculated one from the Alexandria database", "space_group": "C2/c", "cell": {"a": 8.696, "b": 10.037, "c": 7.207, "beta": 110.8}, "sites": [["K", "4e", 0, 0.1259, 0.25], ["Ce", "4e", 0, 0.6002, 0.25], ["C", "8f", 0.2342, 0.3788, 0.2598], ["O", "8f", 0.0913, 0.3845, 0.1123], ["O", "8f", 0.1754, 0.2256, 0.7147], ["O", "8f", 0.2252, 0.0202, 0.6212]]}}, "values": {"formation_energy_eV_per_atom": -2.394, "energy_above_hull_meV_per_atom": 0, "band_gap_eV": 2.04, "gap_is_direct": false, "least_direct_gap_eV": 2.05, "density_g_per_cm3": 3.51, "volume_Å3_per_atom": 14.17, "magnetic_order": "ferromagnetic", "kind_of_order_is_decided_in_this_method": false, "net_moment_μB_per_formula_unit": 1.0, "dimensions_of_bonding": 3, "is_polar": false, "nearest_neighbours_Å": {"C–O": 1.27, "Ce–O": 2.39, "K–O": 2.84}, "neighbours": {"K": "10 O at 2.84 to 3.11 Å", "Ce": "8 O at 2.39 to 2.61 Å", "C": "3 O (1 at 1.27, 1 at 1.28 and 1 at 1.30 Å)", "O1": "1 C at 1.30 Å, 2 Ce at 2.43 and 2.61 Å and 1 K at 2.91 Å", "O2": "1 C at 1.27 Å, 1 Ce at 2.39 Å and 2 K at 3.10 and 3.11 Å", "O3": "1 C at 1.28 Å, 1 Ce at 2.53 Å and 2 K at 2.84 and 2.85 Å"}, "shortest_distances_of_other_pairs_Å": {"K–C": 3.2}, "lowest_mixture_of_other_formulas": [{"formula": "Ce2(CO3)3", "space_group": "I2_13", "share_of_atoms": 0.7, "formation_energy_eV_per_atom": -2.525, "structure_is_by_analogy": true}, {"formula": "K2CO3", "space_group": "P2_1/c", "share_of_atoms": 0.3, "formation_energy_eV_per_atom": -1.988, "structure_is_from": "the Materials Project"}], "energy_above_that_mixture_meV_per_atom": -30}, "notes_on_the_results": {"notes": ["DFT reaches this structure both by itself and after a learned potential has taken the relaxation's first steps. No distortion of lower symmetry was looked for, except any that an order of spins or orbitals brings, so the crystal may be unstable against one.", "The lowest orders that were compared lie within 1 meV per magnetic atom of each other, so in this method the crystal would order only below about 10 K, if at all, unless other pairs of spins couple more strongly.", "Through its 8 O, Ce shares edges with 2 Ce and 2 C, and corners with 4 C. Through its 3 O, C shares an edge with 1 Ce, and corners with 2 Ce. That count leaves out K.", "The relaxed crystal is itself among the listed phases, one built by analogy with a form of KGdC₂O₆.", "The magnetic order is undecided, since the lowest states are too close to rank with confidence.", "The gap depends on the order: in r²SCAN+U and on the same k-points, another state, with opposed spins and no net moment, has a gap that is 0.05 eV wider.", "Occupations of the f shells' natural orbitals, out of 1 for each spin, with U = 1 eV on Ce: Ce, majority 1.00, 0.03 × 2, 0.02, 0.01 × 3 and minority 0.03, 0.02, 0.01 × 4, 0.00.", "The band gap is indirect, from Γ to a point near k = (0.44, 0, −0.57). Both edges of the gap belong to the majority spin. The least direct gap within one spin lies at the zone-boundary point k = (0, 1, 0). Here k is in the reciprocal axes of the conventional cell."]}, "run_times": {"relaxation_and_ground_state": ["The learned potential PET-MAD, first guess at the structure, which DFT may not use (20 atoms): 15 s on 4 vCPUs (AMD EPYC).", "r²SCAN+U single point, 13 runs (20 atoms): from 28 s (24 k-points, spin-polarised, light settings) to 1.9 min (36 k-points, spin-polarised) on 4 vCPUs (Intel Xeon), summing to 11 min.", "r²SCAN+U single point, 10 runs (spin-polarised): from 13 s (40 atoms, 12 k-points, light settings) to 70 s (20 atoms, 160 k-points) on 16 vCPUs, summing to 5.1 min.", "r²SCAN+U search for the lowest filling of the orbitals, 3 runs (20 atoms, 12 k-points, spin-polarised, light settings): 17 s to 2.6 min each on 4 vCPUs (Intel Xeon), summing to 5.5 min.", "r²SCAN+U relaxation, 2 runs (20 atoms, spin-polarised): 99 s (3×3×3 k-mesh, 8 steps) and 1.8 min (36 k-points, 10 steps) on 16 vCPUs (Intel Xeon).", "r²SCAN+U single point with band energies, 2 runs (20 atoms, 160 k-points, spin-polarised): 69 s (bands at 37 k-points) and 91 s (bands at 87 k-points) on 16 vCPUs (Intel Xeon).", "Together these used 4.1 vCPU-hours."]}}